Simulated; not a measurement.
{"formula": "LiBeBO3", "space_group": "P-1", "property": "dielectric response", "method": {"name": "r²SCAN perturbation theory, at 0 K", "program": "dft", "known_error": "In our tests against measurements, in r²SCAN, electronic permittivities of main-group and closed-shell compounds were typically 4% too high (65 crystals), and static ones under 20 were 4% off (85, mostly measured at room temperature)."}, "notes": ["The indices and the reflectance, at normal incidence, hold well below the gap and above the vibrations, and the polarisability is by Clausius and Mossotti's relation. A single permittivity is a mean over directions, and the single index and the reflectance follow from the mean electronic permittivity. The principal indices are listed lowest first, and the birefringence is their spread.", "Tensors have x along a and y in the plane of a and b, and a Born tensor is that of the atom at its site's listed position, with a row for each direction of the field. An element's sites are numbered in the structure's order.", "The listed frequencies are harmonic, at Γ and transverse, with each degenerate set given once. Stability away from Γ wasn't calculated.", "The remaining notes are on the crystal's structure and ground state.", "The gap in r²SCAN is typically 20 to 30% too narrow, by our tests."], "structure": {"cell": {"a": 4.605, "b": 4.667, "c": 5.851, "alpha": 68.27, "beta": 72.17, "gamma": 61.12}, "sites": [["Li", "2i", 0.2441, 0.1299, 0.1617], ["Be", "2i", 0.142, 0.2733, 0.6568], ["B", "2i", 0.4293, 0.598, 0.7313], ["O", "2i", 0.1692, 0.9016, 0.7404], ["O", "2i", 0.2434, 0.4224, 0.3398], ["O", "2i", 0.3755, 0.3108, 0.7927]], "relaxed_in": "r²SCAN", "starting_structure": "a measured one from the Crystallography Open Database"}, "values": {"static_permittivity": 5.84, "electronic_permittivity": 2.62, "ionic_permittivity": 3.22, "refractive_index": 1.62, "principal_refractive_indices": [1.569, 1.638, 1.647], "birefringence": 0.079, "reflectance_below_the_gap": 0.056, "electronic_polarisability_Å3_per_formula_unit": 4.23, "static_permittivity_tensor": [[5.52, -0.11, 0.02], [-0.11, 5.51, 0.07], [0.02, 0.07, 6.49]], "electronic_permittivity_tensor": [[2.66, -0.01, -0.07], [-0.01, 2.71, -0.01], [-0.07, -0.01, 2.48]], "born_charges_e": [{"site": "Li", "mean": 1.05, "tensor": [[1.04, 0.01, -0.01], [-0.04, 1.04, -0.02], [0, 0, 1.06]]}, {"site": "Be", "mean": 1.89, "tensor": [[1.95, -0.15, 0], [0.19, 2.01, -0.1], [0.02, -0.1, 1.7]]}, {"site": "B", "mean": 2.09, "tensor": [[2.5, 0.13, -0.52], [-0.1, 2.69, -0.06], [-0.5, -0.05, 1.08]]}, {"site": "O1", "mean": -1.65, "tensor": [[-1.41, 0.15, 0.12], [0.16, -2.47, 0.13], [0.15, 0.07, -1.05]]}, {"site": "O2", "mean": -1.7, "tensor": [[-2.23, 0.37, 0.38], [0.34, -1.41, -0.09], [0.32, -0.04, -1.46]]}, {"site": "O3", "mean": -1.68, "tensor": [[-1.85, -0.51, 0.03], [-0.54, -1.85, 0.14], [0.01, 0.13, -1.33]]}], "infrared_active_frequencies_cm-1": [210, 354, 369, 418, 487, 524, 603, 621, 647, 711, 770, 844, 980, 1231, 1334], "permittivity_that_each_adds": [0.37, 0.03, 0.57, 0.31, 0.09, 0.07, 0.11, 0.43, 0.09, 0.19, 0.25, 0.28, 0.05, 0.19, 0.2], "other_optical_frequencies_cm-1": [151, 184, 263, 271, 358, 399, 421, 446, 524, 547, 599, 689, 757, 790, 873, 1010, 1238, 1337], "highest_polar_longitudinal_frequency_cm-1": 1509}, "ground_state": {"method": "r²SCAN", "program": "dft", "energy_above_hull_meV_per_atom": 10, "magnetic_order": "none"}, "notes_on_the_results": {"notes": ["Of the 3.22 that the ions add to the mean permittivity, 0.57 comes from the vibration at 369 cm⁻¹ (kinetic energy 65% Li and 33% O), 0.43 from that at 621 cm⁻¹ (53% O and 34% Be) and 0.37 from that at 210 cm⁻¹ (85% O and 13% Li). The polar vibrations' mean frequency, weighted by what each adds and taken over inverse squares, is 421 cm⁻¹.", "The lowest optical vibration's kinetic energy is 76% O and 13% B, and the highest one's 72% B and 28% O.", "The structure's symmetry forbids piezoelectricity."]}, "run_times": {"this_property": ["r²SCAN DFPT Γ-point phonons, permittivity and Born charges with their ground state (12 atoms, 100 k-points, further k-points of its own for the field's response): 29 s on 16 vCPUs (Intel Xeon)."]}}